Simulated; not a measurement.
{"formula": "Ti4Ru3Rh", "space_group": "Pmmm", "property": "orbital make-up of the electronic states", "method": {"name": "r²SCAN, with Löwdin's projections of the states", "program": "our DFT code", "known_error": "In our tests on 61 crystals, our DFT code and VASP agreed within 0.05 eV on a centre and 1 point on a share nine times in ten, but another choice of orbitals often changes a share by 10 to 60% of itself, and typically moves a centre by 0.1 eV, or by 0.3 for an early metal's d and 0.7 for a metal's p."}, "notes": ["Our DFT code projects the states on free atoms' orbitals, made orthogonal by Löwdin's method, and our own script averages over energy, so counts and shares are approximate.", "A shell's centre is the mean energy of the middle 80% of its filled states, over all its element's atoms, and its marks are the means around their 10% and 90% points. Its count includes its share of the bonds, so a formally empty shell has one too.", "Energies are from the Fermi level, and states are counted down to −12 eV, or −17 for Ti 3d. A shell may have gaps between its marks, so its centre is a mean and needn't be a level. Weight in a distant band can pull a mark far out, and the centre too.", "Densities of states are of both spins, and are converged to about 5%, except beside narrow peaks and in dips. Those at the Fermi level are averaged over about 0.1 eV, so beside a steep edge they take in its tail.", "The rest of the states lies in shells that aren't named, such as most elements' outer s, or in no orbital, as between the atoms. Most metals' empty p shells aren't projected on, so their neighbours' counts and shares take in part of that weight."], "structure": {"cell": {"a": 3.089, "b": 4.33, "c": 8.652}, "sites": [["Ti", "1a", 0, 0, 0], ["Ti", "1c", 0, 0, 0.5], ["Ti", "2r", 0, 0.5, 0.2464], ["Ru", "1f", 0.5, 0.5, 0], ["Ru", "2s", 0.5, 0, 0.2519], ["Rh", "1h", 0.5, 0.5, 0.5]], "relaxed_in": "r²SCAN", "starting_structure": "a calculated one from the Alexandria database"}, "values": {"filled_shells": {"Ti 3d": {"electrons_per_atom": 2.7, "centre_eV": -3.0, "lower_mark_eV": -4.9, "upper_mark_eV": -0.9}, "Ru 4d": {"electrons_per_atom": 7.4, "centre_eV": -3.3, "lower_mark_eV": -4.9, "upper_mark_eV": -1.8}, "Rh 4d": {"electrons_per_atom": 8.3, "centre_eV": -3.8, "lower_mark_eV": -5.1, "upper_mark_eV": -2.1}}, "states_at_the_fermi_level_per_eV_per_atom": 0.37, "mean_states_per_eV_per_atom_in_ranges_from_the_fermi_level": {"−1.5 to 0 eV": 0.34, "−0.3 to 0 eV": 0.32, "0 to 0.3 eV": 0.67, "0 to 1.5 eV": 1.68}, "shares_at_the_fermi_level_percent": {"Ti 3d": 58, "Ru 4d": 16, "Rh 4d": 15, "the rest": 11}, "states_at_the_fermi_level_per_eV_per_atom_of_its_element": {"Ti 3d": 0.44, "Ru 4d": 0.16, "Rh 4d": 0.43}}, "ground_state": {"method": "r²SCAN", "program": "our DFT code", "energy_above_hull_meV_per_atom": 7, "magnetic_order": "none"}, "notes_on_the_results": {"notes": ["Within 1.5 eV of the Fermi level the density of states, per eV and atom and averaged over about 0.1 eV, is highest (2.36) at +0.95 eV. Within 1.5 eV of the Fermi level it is lowest (0.23) at −0.55 eV."]}, "run_times": {"this_property": ["Our DFT code, r²SCAN single point with density of states (8 atoms, 384 k-points, 2,520-point k-mesh for the density of states): 23 s on 16 vCPUs (AMD EPYC)."]}}